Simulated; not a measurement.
{"formula": "HfIrZn11", "space_group": "C2/m", "property": "orbital make-up of the electronic states", "method": {"name": "r²SCAN, with Löwdin's projections of the states", "program": "our DFT code", "known_error": "In our tests on 61 crystals, our DFT code and VASP agreed within 0.05 eV on a centre and 1 point on a share nine times in ten, but another choice of orbitals often changes a share by 10 to 60% of itself, and typically moves a centre by 0.1 eV, or by 0.3 for an early metal's d and 0.7 for a metal's p."}, "notes": ["Our DFT code projects the states on free atoms' orbitals, made orthogonal by Löwdin's method, and our own script averages over energy, so counts and shares are approximate.", "A shell's centre is the mean energy of the middle 80% of its filled states, over all its element's atoms, and its marks are the means around their 10% and 90% points. Its count includes its share of the bonds, so a formally empty shell has one too.", "In our tests against measurement (in arXiv:1505.05245 and arXiv:2007.11150), r²SCAN put the d states of Zn and Cd 1.6 to 3.2 eV too high.", "Energies are from the Fermi level, and states are counted down to −12 eV, or −17 for Hf 5d and Zn 3d. A shell may have gaps between its marks, so its centre is a mean and needn't be a level. Weight in a distant band can pull a mark far out, and the centre too.", "Densities of states are of both spins, and are converged to about 5%, except beside narrow peaks and in dips. Those at the Fermi level are averaged over about 0.1 eV, so beside a steep edge they take in its tail.", "These states are calculated without spin–orbit coupling, which would split Hf 5d and Ir 5d."], "caution": "Some of these results are doubtful; see the notes after them.", "structure": {"cell": {"a": 5.056, "b": 12.373, "c": 6.515, "beta": 111.3}, "sites": [["Hf", "2a", 0, 0, 0], ["Ir", "2c", 0, 0, 0.5], ["Zn", "2d", 0, 0.5, 0.5], ["Zn", "4e", 0.25, 0.25, 0], ["Zn", "8j", 0.1012, 0.3944, 0.2084], ["Zn", "8j", 0.1594, 0.1743, 0.3508]], "relaxed_in": "r²SCAN", "starting_structure": "a calculated one from the Alexandria database"}, "values": {"filled_shells": {"Hf 5d": {"electrons_per_atom": 3.7, "centre_eV": -2.15, "lower_mark_eV": -6.6, "upper_mark_eV": -0.3}, "Ir 5d": {"electrons_per_atom": 8.6, "centre_eV": -2.98, "lower_mark_eV": -6.0, "upper_mark_eV": -1.1}, "Zn 3d": {"electrons_per_atom": 10.0, "centre_eV": -7.78, "lower_mark_eV": -8.6, "upper_mark_eV": -7.2}}, "states_at_the_fermi_level_per_eV_per_atom": 0.27, "mean_states_per_eV_per_atom_in_ranges_from_the_fermi_level": {"−1.5 to 0 eV": 0.38, "−0.3 to 0 eV": 0.31, "0 to 0.3 eV": 0.28, "0 to 1.5 eV": 0.27}, "shares_at_the_fermi_level_percent": {"Hf 5d": 30, "Ir 5d": 13, "Zn 3d": 3, "the rest": 54}, "states_at_the_fermi_level_per_eV_per_atom_of_its_element": {"Hf 5d": 1.06, "Ir 5d": 0.47, "Zn 3d": 0.008}}, "ground_state": {"method": "r²SCAN", "program": "our DFT code", "energy_above_hull_meV_per_atom": 72, "magnetic_order": "none"}, "notes_on_the_results": {"notes": ["Within 1.5 eV of the Fermi level the density of states, per eV and atom and averaged over about 0.1 eV, is highest (0.46) at −1.10 eV. Within 1.5 eV of the Fermi level it is lowest (0.23) at +1.40 eV.", "The rest of the states lies in shells that aren't named, such as most elements' outer s, or in no orbital, as between the atoms. At the Fermi level it is so large that the named shells are a poor description. Most metals' empty p shells aren't projected on, so their neighbours' counts and shares take in part of that weight."]}, "run_times": {"this_property": ["Our DFT code, r²SCAN single point with density of states (13 atoms, 384 k-points, 2,475-point k-mesh for the density of states): 93 s on 16 vCPUs (Intel Xeon)."]}}